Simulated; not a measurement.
{"formula": "KRuH2Cl8", "space_group": "P-1", "property": "Mössbauer parameters", "of": {"nucleus": "99Ru"}, "method": {"name": "r²SCAN+rVV10", "program": "dft", "known_error": "In our tests its isomer shifts missed 11 measured ones by 0.06 mm/s on average, of a range of 1.9."}, "notes": ["The parameters are for atoms at rest. Velocities are for the γ ray of 89.4 keV. The coupling is eQVzz, for the excited level's tabulated quadrupole moment Q of +231 mb (Stone, IAEA, INDC(NDS)-0833, 2021).", "The hyperfine field rests on the calculated magnetic order, leaves out its orbital and dipolar parts, which can be as large, and isn't given as a value. In our tests on two oxides, with parallel spins, it was 0.9 and 2.9 times the measured one.", "The isomer shift is against Ru metal, from the density at the nucleus by a straight line that is fitted to the measured shifts of 11 sites. Four of those are complex ions, which we calculated in salts of our own choice. We haven't compared this nucleus's calculated couplings with measured ones.", "The gradients are those of the magnetic state, whose order, uneven filling of the orbitals or slight distortion can give a site a gradient or an asymmetry that the structure's symmetry forbids.", "The gradient at Ru depends on how its open d shell is filled, which spin–orbit coupling, left out here, can change. In our tests on four salts of Fe with nearly degenerate d orbitals, the splittings were mostly 1.6 to 3 times too large.", "The remaining notes are on the crystal's structure and ground state.", "Without a U, the gap in r²SCAN+rVV10 of a compound with moments on an open d shell can be several times too narrow.", "r²SCAN+rVV10 can choose the wrong magnetic order, or give one to a crystal that really has none."], "caution": "The crystal's structure or ground state is in some doubt; see the notes after the results.", "values": {"sites": {"Ru": {"isomer_shift_mm_per_s": -0.15, "quadrupole_coupling_mm_per_s": -0.25, "Vzz_1e21_V_per_m2": -3.25, "asymmetry": 0.66, "Vzz_axis": "towards a neighbouring Cl", "contact_hyperfine_field_T": null}}}, "structure": {"cell": {"a": 6.037, "b": 7.418, "c": 6.217, "alpha": 85.5, "beta": 98.32, "gamma": 102.09}, "sites": [["K", "1a", 0, 0, 0], ["Ru", "1e", 0.5, 0.5, 0], ["H", "2i", 0.3712, 0.8028, 0.5934], ["Cl", "2i", 0.2042, 0.8936, 0.5502], ["Cl", "2i", 0.1452, 0.438, 0.8028], ["Cl", "2i", 0.4303, 0.7706, 0.1082], ["Cl", "2i", 0.3515, 0.3396, 0.301]], "relaxed_in": "r²SCAN+rVV10", "starting_structure": "a calculated one from the Alexandria database"}, "ground_state": {"method": "r²SCAN+rVV10", "program": "dft", "energy_above_hull_meV_per_atom": 6, "magnetic_order": "antiferromagnetic"}, "notes_on_the_results": {"notes": ["At Ru the calculation gives a contact hyperfine field of size 42.1 T.", "By Löwdin's projections, Ru's d orbitals hold 6.39 electrons, and dxy + dx²−y² − (dxz + dyz)/2 − dz² is −0.02, with z along the axis of Vzz. These counts move charge from anions to cations, so they compare only between sites with like neighbours, and to about 0.03 electron. A positive imbalance makes Vzz more positive, but uneven p orbitals, which aren't counted, often outweigh it.", "The remaining notes are on the crystal's structure and ground state.", "The crystal's relaxation moved far from the starting structure.", "The crystal's strongest bonds, judged by their lengths, formed layers before its relaxation, and now form a three-dimensional network.", "The ground state leaves out spin–orbit coupling, which is strong on Ru, and can change or remove the moments, and with them the order and any gap."]}, "run_times": {"this_property": ["r²SCAN+rVV10 single point with electric field gradients (24 atoms, 80 k-points, spin-polarised): 52 s on 16 vCPUs (Intel Xeon).", "r²SCAN+rVV10 single point (24 atoms, 80 k-points, spin-polarised): 71 s on 16 vCPUs (Intel Xeon).", "Together these used 33 vCPU-minutes."]}}